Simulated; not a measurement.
{"formula": "PbAlO(BO3)", "space_group": "Pnma", "property": "relaxed structure and ground state", "method": {"name": "r²SCAN+D3", "program": "dft", "in_general": "The crystal is relaxed with density functional theory in a plane-wave PAW code, using r²SCAN+D3, with spin. That is r²SCAN, a meta-GGA functional, with the D3(BJ) correction for dispersion forces. DFT starts from a learned potential's guess (PET-MAD or PET-OMat) where that lies near the starting structure, and from the starting structure too where the guess goes far. A few collinear magnetic orders are tried wherever a moment survives, and the relaxation keeps the starting symmetry unless such an order lowers it. All this is at 0 K, for perfectly ordered crystals, without zero-point energy, spin–orbit coupling or a Hubbard U. D3 adds an attraction between pairs of atoms, whose strength goes by their elements and their numbers of neighbours. It is used with Becke–Johnson damping and without its three-body term. D4 has one, but its pair terms differ too, since they depend on charges and have other fitted numbers. In the binding between layers, chains or molecules, that difference outweighed the triples in about half of 38 crystals that we compared. For some elements the pairs' strength can change abruptly with the number of neighbours, which put steps of up to 75 meV per atom in the energies of their measured crystals as we scaled the cells. Such steps turned up with Cr, Mn, Fe, Co, Ni, Ge, Mo, Tc, Ru, Pd, In, Sn, W, Re, Tl and Pb, though seldom with some of them.", "caveats": ["Spin–orbit coupling, which is left out, may narrow this gap. In our tests on 186 insulators with lead, pooled over methods from PBE and r²SCAN to hybrids and G₀W₀, it took 0.3 eV off the gap in the median, and up to 1.4."]}, "notes": ["The dispersion term of r²SCAN+D3 can change abruptly with an atom's number of neighbours. As we scaled measured crystals' cells, this put steps of up to 6 meV per atom in the energies of some with Pb. We didn't check this crystal or its elements' references for such a step. One could make its cell and energy wrong."], "values": {"volume_Å3_per_atom": 11.42, "density_g_per_cm3": 6.42, "formation_energy_eV_per_atom": -2.558, "band_gap_eV": 3.33, "least_direct_gap_eV": 3.43, "magnetic_order": "none"}, "structure": {"cell": {"a": 6.935, "b": 5.729, "c": 8.048}, "sites": [["Pb", "4c", 0.0616, 0.25, 0.3625], ["Al", "4a", 0, 0, 0], ["B", "4c", 0.2715, 0.25, 0.7577], ["O", "4c", 0.166, 0.25, 0.9023], ["O", "4c", 0.3992, 0.25, 0.3896], ["O", "8d", 0.173, 0.543, 0.1847]], "relaxed_in": "r²SCAN+D3", "starting_structure": "a measured one from the Crystallography Open Database", "before_relaxation": {"space_group": "Pnma", "cell": {"a": 6.921, "b": 5.713, "c": 8.021}, "sites": [["Pb", "4c", 0.0623, 0.25, 0.3619], ["Al", "4a", 0, 0, 0], ["B", "4c", 0.2701, 0.25, 0.7585], ["O", "4c", 0.1669, 0.25, 0.9039], ["O", "4c", 0.4002, 0.25, 0.3885], ["O", "8d", 0.1722, 0.5436, 0.1844]]}}, "measured": ["Measured at an unlisted temperature: a = 6.921 Å, b = 5.713 Å and c = 8.021 Å (Park et al., Solid State Sciences 5, 565, 2003; COD 1533961). The relaxed volume is 0.8% larger. In the measured cell, the relaxed fractional coordinates put every atom within 0.02 Å of its measured place."], "notes_on_the_results": {"notes": ["Relaxed PbAlO(BO₃): space group Pnma, 28 atoms in the primitive cell, 11.42 Å³ per atom, 6.42 g/cm³", "Neighbours: Pb has 4 O (1 at 2.32, 2 at 2.34 and 1 at 2.35 Å) [PbO₄, all to one side, with angles of 68, 74, 92 and 124°]. Al has 6 O (2 at 1.82, 2 at 1.93 and 2 at 2.00 Å) [AlO₆ octahedron, angles 81 to 99°]. B has 3 O (1 at 1.37 and 2 at 1.38 Å). O1 has 1 B at 1.37 Å and 2 Al at 2.00 Å. O2 has 2 Al at 1.82 Å (103° apart) and 2 Pb at 2.32 and 2.35 Å. O3 has 1 B at 1.38 Å, 1 Al at 1.93 Å (B–O–Al 128°) and 1 Pb at 2.34 Å. The shortest Al–Al distance is 2.86 Å, Pb–Al 3.28 Å and Pb–Pb 3.72 Å.", "Formation energy: −2.558 eV per atom, from fcc Pb (space group Fm-3m), fcc Al (space group Fm-3m), α-rhombohedral B (space group R-3m) and O₂ molecules.", "Magnetism: no moments survive from a start with parallel spins.", "Band gap (r²SCAN+D3): 3.33 eV, indirect, from Γ to a point near k = (0, 0.23, 0.25). The least direct gap is 3.43 eV, at a point near k = (0, 0.07, 0). Spin–orbit coupling, which is left out, may narrow this gap. In our tests on 186 insulators with lead, pooled over methods from PBE and r²SCAN to hybrids and G₀W₀, it took 0.3 eV off the gap in the median, and up to 1.4. Here k is in the reciprocal axes of the conventional cell."]}, "run_times": {"this_calculation": ["r²SCAN+D3 single point (28 atoms, 36 k-points, spin-polarised): 32 s on 4 vCPUs (AMD EPYC).", "r²SCAN+D3 single point (28 atoms, 120 k-points): 16 s on 16 vCPUs (Intel Xeon).", "r²SCAN+D3 relaxation (28 atoms, 36 k-points, 6 steps): 10 s on 16 vCPUs (Intel Xeon).", "r²SCAN+D3 single point with band energies, 3 runs (28 atoms, 36 k-points): from 7 s (bands at 25 k-points) to 13 s (bands at 21 k-points) on 16 vCPUs (Intel Xeon), summing to 32 s.", "s-dftd3, D3 dispersion energies at several volumes (28 atoms): 1 s on 4 vCPUs (AMD EPYC).", "Together these used 18 vCPU-minutes."]}}